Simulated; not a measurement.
{"reaction": "RuH2(PF3)4 → Ru(PF3)4 + H2", "what": "Reductive elimination of H–H from dihydridotetrakis(trifluorophosphine)ruthenium, in the gas", "ligands": {"PF3": "trifluorophosphine"}, "about": "Each species is calculated as one uncharged molecule in vacuum, in its lowest form found, whatever its form in a real solid, liquid or vapour. Molecules are chosen to fill series, and some have never been made.", "method": {"program": "The DFT code, in Gaussian basis sets, with all electrons and scalar relativity (X2C).", "structures": "Shapes, conformers and spins were searched with the learned potential OrbMol-v2. The lowest few of each spin were then relaxed in PBE0-D3(BJ), which also gave the harmonic vibrations. That used x2c-TZVPPall on C and H, and the energies' basis on other atoms.", "energies": "Single points on those structures, each with a search for lower electronic states, in x2c-TZVPPall (quadruple zeta from K on) with added diffuse functions, and with no counterpoise correction. Open shells are unrestricted, and so is a singlet where that lowers it. Each species has the spin that is lowest in ωB97M-V, which is the main method. ωB97M(2) is a double hybrid. Its second-order term can fail badly for a partly filled d shell, above all in the first row.", "CCSD(T)": "On restricted Hartree–Fock orbitals, in x2c-TZVPPall, plus MP2's change on going to x2c-QZVPPall with added diffuse functions. Hf to Hg instead have cc-pwCVTZ-PP and cc-pwCVQZ-PP, with core potentials. The valence is correlated, with any shells just under it, and the rest is frozen. It isn't extrapolated to a complete basis.", "thermal_terms": "An ideal gas at 1 bar, of rigid rotors with PBE0-D3(BJ)'s unscaled harmonic vibrations. The entropy of modes under about 100 cm⁻¹ is damped by Grimme's formula. Only one conformer counts, so entropies and free energies of floppy molecules are rough. All the methods share these terms, and the spin–orbit shift.", "charges_and_bond_orders": "Intrinsic charges and spin populations come from the DFT code's own form of intrinsic atomic orbitals, and bond orders are Wiberg–Mayer indices in similar orbitals.", "spin_orbit_coupling": "Its shift is that of self-consistent two-component PBE0, in a triple-zeta basis with spin–orbit core potentials on heavy atoms. A light degenerate radical has its first-order lowering instead, and a free F, Cl or Br atom has its hydride's shift plus that lowering (an atom's from the DFT code's built-in PBE atom)."}, "check_against_measurements": "This reaction counts as unchecked, as the check had too few cases like it. On 16 measured enthalpies of reductive elimination (of H2, CH4, SiH4 or a halogen, mostly from groups 13 and 14), ωB97M-V is off by a mean of 11 kJ/mol (3.7%), and passes the marks that were set beforehand.", "check_of_the_search": "Of 139 random reactions that were searched again, with 2.5 times the effort and other random starts, 0 of 263 species and 2 of 32 saddles came out over 4 kJ/mol lower. The largest fall in a barrier was 41 kJ/mol (13%). The reaction enthalpies moved by a mean of 0.1 kJ/mol (0.04%). That leaves out 1 whose repeat hadn't ended.", "products_less_reactants": {"enthalpy_at_298_K_kJ_per_mol": {"ωB97M-V": 165.1, "PBE0-D3(BJ)": 156.1, "r²SCAN-D4": 152.8, "ωB97M(2)": 164.1, "CCSD(T)": 162.9}, "agreement": "The 5 values agree on its sign. They span 12 kJ/mol, or 7% of ωB97M-V's.", "its_parts_kJ_per_mol": {"ωB97M-V electronic energy": 172.3, "spin–orbit shift": -0.1, "PBE0-D3(BJ) zero-point energy": -14.6, "heating to 298 K": 7.5}, "PBE0-D3(BJ)_entropy_at_298_K_J_per_mol_K": 119, "ωB97M-V_Gibbs_energy_at_1_bar_kJ_per_mol": {"298 K": 130, "500 K": 105, "700 K": 80}, "D3(BJ)_dispersion's_part_of_PBE0's_value_kJ_per_mol": 3.4}, "barrier": {"path": "One step, in the reactant's spin, in which a hydrogen moves from the centre to the ligand, which leaves. No other mechanism was searched, and one may be faster.", "no_result": "In 48 tries the learned potential OrbMol-v2 found no saddle point that joins these reactants and products. That doesn't show that there is none."}, "species": [{"species": "RuH2(PF3)4", "name": "dihydridotetrakis(trifluorophosphine)ruthenium", "formula": "H2F12P4Ru", "spin": "singlet", "spins_tried": ["singlet", "triplet", "quintet"], "starts_relaxed": {"by the learned potential": 30, "by DFT, until clearly higher": 5}, "in_PBE0-D3(BJ)": {"bonds_to_the_centre": [{"ligand": "H", "count": 2, "distances_Å": {"Ru–H": 1.634}, "bond_order": 0.53, "relaxed_force_constant_N_per_m": 225, "ligand's_intrinsic_charge_e": -0.19}, {"ligand": "PF3", "count": 2, "distances_Å": {"Ru–P": 2.208}, "bond_order": 0.65, "relaxed_force_constant_N_per_m": 236, "ligand's_intrinsic_charge_e": 0.16}, {"ligand": "PF3", "count": 2, "distances_Å": {"Ru–P": 2.241}, "bond_order": 0.65, "relaxed_force_constant_N_per_m": 211, "ligand's_intrinsic_charge_e": 0.1}], "angles_degrees": {"H–Ru–H": [85], "H–Ru–P": [78, 79, 80, 88, 90, 173, 175], "P–Ru–P": [97, 99, 101, 150]}, "centre's_charge_e": {"intrinsic": -0.14, "Bader": 0.1}, "dipole_moment_D": 0.02, "highest_filled_level_eV": -8.67, "orbital_gap_eV": 7.94, "zero_point_energy_kJ_per_mol": 154.5, "entropy_at_298_K_J_per_mol_K": 631, "strongest_harmonic_infrared_bands_[cm⁻¹,km/mol]": [[872, 392], [880, 343], [907, 618], [918, 968], [926, 592]], "atoms_Å": "Ru 0.000 0.000 0.000; H -1.106 -0.176 -1.190; H 0.806 0.931 -1.074; F -1.441 2.648 -1.119; P -1.132 1.886 0.194; F -2.571 1.874 0.786; F -0.560 3.082 1.011; F -1.839 -0.726 2.642; P -1.239 -1.312 1.329; F -2.536 -1.957 0.763; F -0.603 -2.600 1.937; F 0.905 -1.321 -2.787; P 0.931 -1.563 -1.257; F 2.440 -1.914 -1.118; F 0.357 -3.010 -1.253; F 2.426 1.753 1.335; P 1.638 0.419 1.470; F 1.307 0.518 2.992; F 2.856 -0.545 1.576"}}, {"species": "Ru(PF3)4", "name": "tetrakis(trifluorophosphine)ruthenium", "formula": "F12P4Ru", "spin": "singlet", "spins_tried": ["singlet", "triplet"], "electronic_energies_of_other_low_spins_over_this_one_kJ_per_mol": {"triplet": {"ωB97M-V": 43.1, "PBE0-D3(BJ)": 36.2, "r²SCAN-D4": 32.3, "ωB97M(2)": 51.6}}, "starts_relaxed": {"by the learned potential": 22, "by DFT, until clearly higher": 8}, "in_PBE0-D3(BJ)": {"bonds_to_the_centre": [{"ligand": "PF3", "count": 2, "distances_Å": {"Ru–P": 2.231}, "bond_order": 0.73, "relaxed_force_constant_N_per_m": 191, "ligand's_intrinsic_charge_e": 0.15}, {"ligand": "PF3", "count": 2, "distances_Å": {"Ru–P": 2.179}, "bond_order": 0.84, "relaxed_force_constant_N_per_m": 222, "ligand's_intrinsic_charge_e": 0.06}], "angles_degrees": {"P–Ru–P": [92, 94, 129, 166]}, "centre's_charge_e": {"intrinsic": -0.4, "Bader": -0.05}, "dipole_moment_D": 1.32, "highest_filled_level_eV": -7.09, "orbital_gap_eV": 3.82, "zero_point_energy_kJ_per_mol": 113.5, "entropy_at_298_K_J_per_mol_K": 620, "strongest_harmonic_infrared_bands_[cm⁻¹,km/mol]": [[854, 628], [876, 301], [889, 519], [910, 1043], [925, 305]], "atoms_Å": "Ru 0.000 0.000 0.000; F 1.467 0.060 2.910; P 0.152 0.456 2.178; F -0.841 -0.261 3.140; F 0.004 1.902 2.713; F -2.544 1.297 -1.398; P -2.090 0.614 -0.069; F -2.528 1.750 0.914; F -3.353 -0.296 0.115; F -1.336 -0.984 -2.908; P -0.063 -0.966 -2.016; F 0.964 -0.648 -3.140; F 0.173 -2.500 -1.904; F 1.755 1.918 -1.829; P 1.780 1.172 -0.457; F 3.257 0.656 -0.551; F 2.067 2.411 0.453"}}, {"species": "H2", "name": "hydrogen", "formula": "H2", "smiles": "[H][H]", "spin": "singlet"}], "run_times": ["search over shapes, conformers and spins, with the learned potential OrbMol-v2, 3 runs (2 to 19 atoms): 10 to 191 s each on 4 vCPUs (AMD EPYC, Intel Xeon).", "PBE0-D3(BJ) relaxations and vibrations, in the DFT code, 2 runs (17 to 19 atoms): 1,059 to 4,042 s each on 16 vCPUs (AMD EPYC).", "single points in four functionals, with PBE0's charges and bond orders, in the DFT code, 3 runs (17 to 19 atoms): 90 to 196 s each on 16 vCPUs (AMD EPYC).", "PBE0-D3(BJ) relaxations and vibrations, in the DFT code (2 atoms): 3 s on 4 vCPUs (AMD EPYC).", "single points in four functionals, with PBE0's charges and bond orders, in the DFT code (2 atoms): 10 s on 4 vCPUs (AMD EPYC).", "PBE0 single points without and with spin–orbit coupling, in the DFT code, 2 runs (17 to 19 atoms): 28 to 33 s each on 8 vCPUs (AMD EPYC).", "CCSD(T) in a triple-zeta basis, and MP2 in a quadruple-zeta one, in the DFT code, 2 runs (17 to 19 atoms): 57 to 59 s each on one H200.", "PBE0 single points without and with spin–orbit coupling, in the DFT code (2 atoms): 3 s on 4 vCPUs (AMD EPYC).", "CCSD(T) in a triple-zeta basis, and MP2 in a quadruple-zeta one, in the DFT code (2 atoms): 3 s on 4 vCPUs (AMD EPYC).", "search for the saddle point, with the learned potential OrbMol-v2 (19 atoms): 828 s on 4 vCPUs (AMD EPYC)."]}